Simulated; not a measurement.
{"formula": "AuIrSe2", "space_group": "R-3m", "property": "Seebeck coefficient against doping and temperature", "of": {"carriers": "holes"}, "method": {"name": "Boltzmann equation at a constant relaxation time, on HSE06's bands with spin–orbit coupling, as our own script fitted them to its levels and r²SCAN's", "program": "The DFT code and BoltzTraP2 26.3.1", "known_error": "In our tests on 16 doped crystals with gaps under 1 eV in r²SCAN, it missed 66 measured coefficients by 20 μV/K in the median, and nine in ten by under 70."}, "notes": ["BoltzTraP2 interpolated the bands from 429 k-points that symmetry leaves distinct, and misses further points near the edges by about 1 meV.", "Each mass is that of one parabolic band with as many holes and the same conductivity or Seebeck coefficient.", "The values without an axis are for grains of all orientations side by side.", "While one sign of carrier conducts, the coefficient depends on how the relaxation time changes with energy, and not on its length. The second set of values has scattering in proportion to the density of states, which in doped crystals missed measurements by more, nearly always falling short, and sometimes had the wrong sign.", "The highest power factor is sought among the dopings of 10¹⁷ to 10²¹ per cm³ that give the coefficient the carriers' own sign, and leave the Fermi level within 0.5 eV of the gap.", "Doping only moves the Fermi level in the static crystal's bands, which is crude at 10²¹ per cm³. Phonon drag and polarons are left out, and whether the crystal can be so doped or so heated isn't calculated."], "caution": "Some of these results are doubtful; see the notes after them.", "values": {"net_doping_per_cm3": [1e+18, 1e+19, 1e+20, 1e+21], "seebeck_coefficient_microvolt_per_K": {"300 K": [614, 416, 218, 50], "600 K": [676, 477, 279, 93], "900 K": [705, 515, 317, 127]}, "seebeck_coefficient_with_scattering_by_density_of_states_microvolt_per_K": {"300 K": [614, 415, 217, 42], "600 K": [668, 469, 270, 75], "900 K": [679, 497, 298, 98]}, "seebeck_coefficient_by_axis_microvolt_per_K": {"a": {"300 K": [630, 432, 235, 63], "600 K": [699, 501, 303, 112], "900 K": [727, 543, 344, 152]}, "c": {"300 K": [608, 409, 210, 41], "600 K": [663, 464, 266, 77], "900 K": [690, 497, 299, 105]}}, "conductivity_over_relaxation_time_1e18_per_ohm_m_s": {"300 K": [0.024, 0.24, 2.4, 24], "600 K": [0.024, 0.24, 2.4, 23], "900 K": [0.023, 0.23, 2.3, 23]}, "conductivity_over_relaxation_time_by_axis_1e18_per_ohm_m_s": {"a": {"300 K": [0.011, 0.11, 1.1, 15], "600 K": [0.013, 0.13, 1.3, 15], "900 K": [0.014, 0.14, 1.4, 16]}, "c": {"300 K": [0.05, 0.5, 4.9, 41], "600 K": [0.046, 0.46, 4.5, 39], "900 K": [0.042, 0.42, 4.1, 36]}}, "undoped_seebeck_coefficient_microvolt_per_K": {"900 K": -477}, "undoped_seebeck_coefficient_with_scattering_by_density_of_states_microvolt_per_K": {"900 K": -619}, "undoped_seebeck_coefficient_by_axis_microvolt_per_K": {"a": {"900 K": -605}, "c": {"900 K": -318}}, "undoped_conductivity_over_relaxation_time_1e18_per_ohm_m_s": {"900 K": 0.0037}, "undoped_conductivity_over_relaxation_time_by_axis_1e18_per_ohm_m_s": {"a": {"900 K": 0.0031}, "c": {"900 K": 0.005}}, "undoped_carriers_of_each_sign_per_cm3": {"900 K": 3.9e+16}, "fermi_level_below_the_valence_band_top_eV": {"300 K": [-0.13, -0.07, -0.01, 0.15], "600 K": [-0.3, -0.18, -0.06, 0.14], "900 K": [-0.49, -0.31, -0.12, 0.13]}, "conductivity_mass_in_electron_masses": {"300 K": [1.2, 1.2, 1.2, 1.2], "600 K": [1.2, 1.2, 1.2, 1.2], "900 K": [1.2, 1.2, 1.2, 1.2]}, "seebeck_mass_in_electron_masses": {"300 K": [2.6, 2.5, 2.4, 1.7], "600 K": [2.1, 2.0, 2.0, 1.6], "900 K": [1.8, 1.8, 1.8, 1.6]}, "highest_power_factor_over_relaxation_time_1e10_W_per_m_K2_s": {"300 K": 12, "600 K": 25, "900 K": 38}, "doping_at_that_power_factor_per_cm3": {"300 K": 2e+20, "600 K": 4e+20, "900 K": 6e+20}, "seebeck_coefficient_at_that_power_factor_microvolt_per_K": {"300 K": 169, "600 K": 166, "900 K": 166}, "gap_of_these_bands_eV": 1.4}, "structure": {"cell": {"a": 3.751, "c": 21.899}, "sites": [["Au", "3a", 0, 0, 0], ["Ir", "3b", 0, 0, 0.5], ["Se", "6c", 0, 0, 0.1107]], "relaxed_in": "r²SCAN", "starting_structure": "a calculated one from the Alexandria database"}, "ground_state": {"method": "r²SCAN", "program": "dft", "energy_above_hull_meV_per_atom": 36, "magnetic_order": "none"}, "notes_on_the_results": {"notes": ["The bands are r²SCAN's, corrected by a fit to HSE06's own levels at 58 k-points. Near the edges the fit misses a point that is left out of it by about 2 meV, on average.", "The bands have a gap of 1.40 eV, against a gap of 0.79 eV in r²SCAN with spin–orbit coupling.", "Within 0.3 eV of their top, the valence bands have maxima at a point near k = (0.02, 0.08, 1.49) (one valley). Here k is in the reciprocal axes of the conventional cell. Valleys with a barrier of under 15 meV between them count as one.", "At 900 K and light doping, the undoped crystal's own electrons and holes shrink the second set's values, which then hang on the gap.", "The undoped values hang on the gap, and the coefficient above all on the assumption that electrons and holes have the same relaxation time. At 900 K they hold only for a perfect crystal, since a real one's defects can outnumber so few carriers. At 300 and 600 K the gap is too wide for the sums to give them.", "The remaining notes are on the crystal's structure and ground state.", "At its size, the gap in r²SCAN is typically 20 to 40% too narrow, by our tests, and can be under half the real one."]}, "run_times": {"this_property": ["r²SCAN+SOC single point with band energies, 4 runs (4 atoms, 256 k-points): from 10 s (bands at 10 k-points) to 21 s (bands at 25 k-points) on 4 vCPUs (Intel Xeon), summing to 63 s.", "r²SCAN+SOC single point with band energies, 3 runs (4 atoms, 256 k-points): from 26 s (bands at 184 k-points) to 29 s (bands at 130 k-points) on 16 vCPUs (Intel Xeon), summing to 82 s.", "Gaussian-process model of a hybrid's correction to the bands, 3 runs: 1 to 2 s each on 4 vCPUs (AMD EPYC), summing to 5 s.", "HSE06+SOC single point with band energies, 2 runs (4 atoms, 50 k-points, light settings): 29 s (bands at 20 k-points) and 30 s (bands at 28 k-points) on 16 vCPUs (AMD EPYC).", "BoltzTraP2, band interpolation and Boltzmann transport (4 atoms, 4 bands, 429 irreducible k-points): 6 s on 4 vCPUs (AMD EPYC).", "BoltzTraP2, band interpolation and search for valleys (4 atoms, 4 bands, 429 irreducible k-points): 4 s on 4 vCPUs (AMD EPYC).", "Together these used 43 vCPU-minutes."]}}